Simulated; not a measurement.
{"formula": "Mg2ZnS3", "space_group": "Cc", "property": "point defect", "of": {"defect": "Zn on Mg's site", "site": ["Mg", "4a", 0.001, 0.2529, 0.5003]}, "method": {"name": "HSE06 supercell at one k-point, with the atoms held where r²SCAN left them after a search in PBEsol, and corrected for its size", "program": "VASP 6.6.1, with our DFT code for the band gap and the permittivities, and pydefect 0.10.1 for the correction"}, "notes": ["An electron that might trap itself beside it wasn't sought. Only the nearest neighbours are listed, so longer bonds may be left out.", "The remaining notes are on the crystal's structure and ground state.", "The gap in r²SCAN is typically 20 to 30% too narrow, by our tests."], "caution": "Some of these results are doubtful; see the notes after them.", "values": {"host_band_gap_eV": 4.1, "stable_charges": [0], "transition_levels": []}, "structure": {"cell": {"a": 6.821, "b": 11.833, "c": 6.811, "beta": 109.32}, "sites": [["Mg", "4a", 0, 0.0836, 0], ["Mg", "4a", 0.001, 0.2529, 0.5003], ["Zn", "4a", 0.0017, 0.4187, 0.0016], ["S", "4a", 0.3662, 0.4156, 0.1202], ["S", "4a", 0.3795, 0.2439, 0.6211], ["S", "4a", 0.3816, 0.0777, 0.1346]], "relaxed_in": "r²SCAN", "starting_structure": "a calculated one from the Alexandria database"}, "ground_state": {"method": "r²SCAN", "program": "our DFT code", "energy_above_hull_meV_per_atom": 31, "magnetic_order": "none"}, "notes_on_the_results": {"notes": ["Charges from +2 to −2 were calculated, in a supercell of 48 atoms whose images lie 10.4 Å apart. There, at one mean-value k-point, away from Γ, VASP relaxed 20 defect structures with PBEsol, and then, with r²SCAN, the best at each charge that the defect held. A relaxation stops, often at its first step in the second functional, once it is predicted to gain under 4 meV more in the first or 8 meV in the second, and that gain is counted. One that runs out of steps may have up to 50 meV left. The size correction (after Kumagai and Oba) uses a static permittivity of 7.0. Of two sites it is on the one that is lowest at a charge of 0, by 0.00 eV in PBEsol. Its other charges were started only there, and on another site its levels may differ.", "VASP then ran HSE06 on two of the defect's structures and on the perfect cell, with the atoms held. Those are the states that were stable in r²SCAN or might become so, and the hybrid hasn't tested any other charge. The valence-band top is the perfect cell's highest level, moved by r²SCAN's step from its k-point to the true top, and the gap of 4.1 eV is HSE06's by our DFT code.", "The defect is neutral at every Fermi level, with no level found in the gap. No positive state was found to be stable in the gap (though the crossing (+2/0) lies only 0.10 eV inside the valence band). No negative state was found to be stable in the gap.", "Counting from the valence-band top, the study from r²SCAN's energies, in the same gap, has no level in the gap.", "At a charge of 0, it has 4 S at 2.35 Å, where Mg had 4 S at 2.44 Å.", "HSE06 often makes so wide a gap too narrow, by a few tenths of an eV or, in the widest, by over 2 eV, so levels may lie further from one edge or both than is given, and one just inside the true gap may be missed."], "on_the_method": {"known_error": "This sort of defect wasn't checked systematically, but donors' levels deeper than 0.1 eV were 0.3 eV from measured ones on average, and anion vacancies' 0.5 eV."}}, "run_times": {"this_property": ["Our DFT code, r²SCAN single point (12 atoms, 36 k-points): 10 s on 4 vCPUs (Intel Xeon Platinum 8488C).", "Our DFT code, HSE06 single point with band energies (12 atoms, 3×3×3 k-mesh, bands at 2 k-points): 57 s on 16 vCPUs (AMD EPYC).", "Our DFT code, r²SCAN single point with band energies (12 atoms, 80 k-points, bands at 4 k-points): 16 s on 4 vCPUs (Intel Xeon 6975P-C).", "Our DFT code, r²SCAN DFPT Γ-point phonons, permittivity and Born charges with their ground state (12 atoms, 36 k-points, further k-points of its own for the field's response): 44 s on 16 vCPUs (AMD EPYC).", "pydefect, finite-size charge corrections, 20 runs: 2 to 4 s each on 4 vCPUs (AMD EPYC), summing to 63 s.", "Its runs, timed or not, include those on the perfect crystal, and the semilocal search for the defect's structures."]}}